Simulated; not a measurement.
{"formula": "Ba3Ir(CN)3", "space_group": "P6_3/m", "property": "lattice thermal conductivity", "of": {"temperature_K": 600}, "method": {"name": "the phonons' Boltzmann equation with three-phonon, four-phonon and isotope scattering, and wave-like tunnelling between branches, on forces from r²SCAN", "program": "The DFT code, phono3py 4.13 and FourPhonon 1.3, with our own scripts for the force constants", "known_error": "In our tests near 300 K, some in PBEsol, crystals that were too anharmonic for this method or had imaginary modes came out at 0.3 to 4 times the measured value."}, "notes": ["The crystal is taken as perfectly ordered, and any mixing of its elements on one kind of site, as in a solid solution, would usually lower the conductivity, and greatly if their masses differ widely.", "Wavevectors q are in the reciprocal axes of the conventional cell.", "The values leave out spin–orbit coupling."], "caution": "Some of these results are doubtful; see the notes after them.", "values": {"conductivity_W_per_m_K": null}, "structure": {"cell": {"a": 9.267, "c": 5.793}, "sites": [["Ba", "6h", 0.3757, 0.0715, 0.25], ["Ir", "2c", "1/3", "2/3", 0.25], ["C", "6h", 0.1477, 0.6994, 0.25], ["N", "6h", 0.0303, 0.7262, 0.25]], "relaxed_in": "r²SCAN", "starting_structure": "a calculated one from the Materials Project"}, "ground_state": {"method": "r²SCAN", "program": "dft", "energy_above_hull_meV_per_atom": 0, "magnetic_order": "none"}, "notes_on_the_results": {"notes": ["The conductivity isn't settled, since the calculation gives its phonons a mean width of 11.8% of their frequencies, which is too wide for the method, whose limit is 8%. That width may be the method's error, since the crystal has stiff bonds, with phonons up to 1776 cm⁻¹, and where such bonds swing, as in a molecular ion, this method can overstate four-phonon scattering. Without four-phonon scattering, whose calculated rates are unsure once they are so high, the mean width would be 2.8%. The fitted force constants give no imaginary phonon.", "The solution itself came to 0.91 W/(m K), as a mean over directions. That and the figures below may be far off, and count as no values. In our tests, crystals that were too anharmonic mostly came out at 0.4 to 0.9 times their measured conductivities, but CuI at 4 times. The force constants were fitted to the forces in 70 randomly displaced supercells, with Born charges found by perturbation theory with r²SCAN.", "By direction, the solution came to 0.80 W/(m K) in the plane of a and b, and 1.13 along c.", "The heat capacity is 1.70 MJ/(m³ K). In displacements as large as classical thermal motion's, the cubic forces are 25% of the harmonic ones. The strongest bonds set that figure, which says little of a loosely held atom. Over all the modes, most of which carry little heat, the phonons' widths are on average 11.8% of their frequencies, and would be 2.8% without four-phonon scattering. Four-phonon collisions make 40% of the scattering of those that carry the heat.", "Half of the heat is carried by phonons below 33 cm⁻¹, and nine tenths below 91, in a spectrum that reaches 1776 and whose widest gap runs from 587 to 1687. Half is carried by free paths of over 13 nm, in modes that hold 0.60% of the heat capacity. Half is carried by phonons that are faster than 1.7 km/s, and half by those that live longer than 6.2 ps. These medians follow whichever modes still carry the heat, so more scattering can raise them.", "By frequency, in steps of 20 cm⁻¹ from zero, the shares of the heat are 22, 42, 10, 8, 12 and 2%, with 4% above 120. By branch, counted from the lowest at each wavevector, the first 6 carry 30, 25, 13, 2, 1 and 1%, and the other 54 together 27%.", "These are the 8 modes with the largest shares of the heat on this mesh of 441 wavevectors, each with its number of equivalent wavevectors, its frequency, speed and lifetime, and their joint share: branch 1 at q = (1/7, 0, 0), ×6, 10 cm⁻¹, 1.7 km/s, 96 ps, 9.9%; branch 3 at q = (1/7, 0, 1/9), ×12, 33 cm⁻¹, 3.7 km/s, 6.5 ps, 5.6%; branch 2 at q = (1/7, 0, 1/9), ×12, 23 cm⁻¹, 2.7 km/s, 9.5 ps, 4.3%; branch 3 at q = (0, 0, 1/9), ×2, 29 cm⁻¹, 4.3 km/s, 12 ps, 3.1%; branch 3 at q = (1/7, 0, 0), ×6, 24 cm⁻¹, 3.8 km/s, 6.2 ps, 3.0%; branch 1 at q = (0, 0, 1/9), ×2, 11 cm⁻¹, 1.8 km/s, 68 ps, 3.0%; branch 2 at q = (0, 0, 1/9), ×2, 11 cm⁻¹, 1.8 km/s, 68 ps, 3.0%; branch 2 at q = (1/7, 1/7, 1/9), ×12, 30 cm⁻¹, 2.6 km/s, 7.7 ps, 2.7%. The modes nearest Γ also stand for the longer waves that the mesh misses, so their shares, and those of the lowest frequencies, depend on the mesh. The four-phonon rates are sampled at random, so the lifetime and share of a mode that is scattered mostly that way can be far off.", "It would be 66% higher without four-phonon scattering, the same with one isotope of each element, and the same by relaxation times. Tunnelling between modes gives 29% of it, or 0.26 W/(m K), which is left out of the shares of the heat above. Our own correction for the longest sound waves, which phono3py's mesh samples poorly, gives 11% of the conductivity. In grains of 100 nm, whose walls scatter every phonon, it is 0.77 W/(m K), or 85% as much. Of the heat in those grains, tunnelling aside, half is carried below 37 cm⁻¹ and nine tenths below 95, and the lowest three branches carry 61%. With the bulk crystal's tunnelling, the conductivity within such a grain is 0.68 W/(m K) along a, 0.68 along b and 0.96 along c. Tunnelling isn't calculated again for the mean values without four-phonon scattering, with one isotope of each element and in grains, but is held at 0.26 W/(m K).", "By the fitted force constants, the lowest optical mode at Γ is 48 cm⁻¹, moving the atoms mostly perpendicular to c, with 53% of its kinetic energy on Ba, 33% on Ir and 10% on N; and the lowest mode of the waves that double the cell, at M, is 28 cm⁻¹, moving the atoms mostly perpendicular to c, with 70% of its kinetic energy on Ba and 22% on Ir. Under 40 cm⁻¹ the fit can be off by tens of cm⁻¹, and can hide a weak instability.", "At 600 K its phonons are strongly damped. Heat then also shifts their frequencies, which is left out, and can change the value by a third or more. The widths and the four-phonon share may be too high, and the conductivity too low, since the crystal has stiff bonds, with phonons up to 1776 cm⁻¹, and where such bonds swing, as in a molecular ion, this method can overstate four-phonon scattering.", "A separate calculation of its harmonic spectrum, by frozen waves, found no imaginary mode at its own wavevectors.", "The remaining notes are on the crystal's structure and ground state.", "At its size, the gap in r²SCAN is typically 20 to 40% too narrow, by our tests, and can be under half the real one."]}, "run_times": {"this_property": ["Drawing of randomly displaced supercells: 2 s on 4 vCPUs (Intel Xeon).", "r²SCAN single point, 74 runs: from 11 s (60 atoms, 6 k-points) to 54 s (100 atoms, 9 k-points) on 16 vCPUs (AMD EPYC), summing to 25 min.", "r²SCAN DFPT permittivity and Born charges with their ground state (20 atoms, 96 k-points, further k-points of its own for the field's response): 30 s on 16 vCPUs (AMD EPYC).", "phono3py and FourPhonon, phonon Boltzmann transport with three-phonon scattering and randomly sampled four-phonon processes, after a fit of force constants to given forces (20 atoms, 441 three-phonon q-points): 2.7 min on 16 vCPUs (AMD EPYC).", "Together these used 7.6 vCPU-hours."]}}